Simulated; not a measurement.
{"material": "amorphous Si₆₁B₃₉ oxide", "family": "silicate glasses and oxynitrides", "design": {"base": "Si", "second": "B", "second_percent": 39, "third": null, "third_percent": 0, "fourth": null, "fourth_percent": 0, "nitrogen": 0}, "nominal_atomic_percent": {"B": 13.9, "O": 64.35, "Si": 21.75}, "method": "One cell of this glass, which learned potentials quenched from the melt and DFT then relaxed. One cell's values scatter about the glass's. Springs kept the hot anions from pairing. So fast a quench leaves more disorder than a real glass has, and the composition may really crystallise or unmix. VASP then calculated the cells in r²SCAN+rVV10 at one k-point, without spin. A cell counts as relaxed if no force is over 0.15 eV/Å. A learned potential proposes how the ions follow a strain or a field, and directions in which it slides are pinned. That can leave one cell's modulus a fifth too high. The moduli are Voigt's averages, an upper bound. Neighbours are counted within 1.32 times the cation's usual distance to its three nearest anions, and their means are over the cations. The mean bond length averages each kind of bond's median. The formation energy is from the elements' crystals and molecules, whose runs had their own cutoff and k-meshes, with no correction. The electrons' responses are plain r²SCAN's. The spectrum is of independent electrons on a finer mesh, with the empty bands raised by HSE06's shift. Tauc's line is fitted where α is 30,000 to 200,000 per cm, and no gap is given where it ends well below the cells' lowest transitions. The index is at 633 nm, from ε∞ in a finite field, with that spectrum's dispersion.", "check_against_measurements": {"summary": "Against measurements on dense films and bulk glasses of oxides and oxynitrides, this method's mean error, and its root-mean-square error in a change, were: density 1% low and 5% (45 cases); Young's modulus 18% low and 21% (29 cases); index 1% high and 3% (34 cases); dielectric constant κ 3% low and 37% (76 cases); Tauc gap 13% low and 23% (31 cases, and 1 with no value). Over amorphous materials of all sorts, they were 1% high and 2% for 50 bond lengths, and 1% high and 13% for 53 coordination numbers. No formation energy or thermal conductivity was compared.", "properties": {"density": {"bar": "met", "least_change_taken_as_resolved": "12%"}, "Young's modulus": {"bar": "missed, with an error in a change of 21% (23% among films), against a bar of 11% and 64% for predicting no change", "least_change_taken_as_resolved": "26%"}, "refractive index": {"bar": "missed, with an error in a change of 4.1% among films, against a bar of 3.5% and 19% for predicting no change", "least_change_taken_as_resolved": "7%"}, "dielectric constant κ": {"bar": "missed, with an error in a change of 37% (45% among films), against a bar of 15% and 90% for predicting no change", "least_change_taken_as_resolved": "57%"}, "Tauc gap": {"bar": "missed, with an error in a change of 23%, against a bar of 9% and 39% for predicting no change", "least_change_taken_as_resolved": "26%"}, "mean bond length": {"bar": "missed, with an error in a change of 2.7% among films, against a bar of 2% and 22% for predicting no change", "least_change_taken_as_resolved": "4%"}, "mean coordination number": {"bar": "missed, with an error in a change of 13% (15% among films), against a bar of 10% and 69% for predicting no change", "least_change_taken_as_resolved": "17%"}}}, "atoms_in_the_cell": {"B": 14, "O": 65, "Si": 22}, "density_g_per_cm3": 2.173, "youngs_modulus_gpa": 50.148, "mean_coordination": 3.611, "mean_bond_length_angstrom": 1.535, "formation_energy_ev_per_atom": -2.825, "static_dielectric_constant": 3.779, "refractive_index": 1.479, "tauc_gap_ev": 8.415, "bulk_modulus_gpa": 36.006, "shear_modulus_gpa": 19.777, "electronic_dielectric_constant": 2.166, "hse06_gap_between_levels_at_gamma_ev": 7.484, "failures": [], "structure_from_the_learned_potential": {"cubic_cell_side_angstrom": 11.136, "positions_angstrom": {"B": [[8.327, 8.534, 10.451], [5.708, 4.253, 0.313], [3.862, 10.899, 4.413], [6.613, 7.331, 4.098], [3.118, 2.431, 9.0], [9.837, 4.123, 1.695], [9.377, 0.272, 1.159], [2.507, 1.457, 1.473], [7.094, 2.379, 8.317], [4.775, 9.431, 2.542], [1.114, 7.438, 0.485], [6.258, 5.178, 2.768], [0.236, 8.677, 7.258], [4.116, 2.214, 4.609]], "O": [[3.54, 3.41, 4.255], [6.184, 10.112, 6.256], [9.1, 3.451, 2.615], [1.946, 6.919, 1.441], [3.765, 9.912, 5.357], [7.923, 7.469, 4.464], [9.057, 7.531, 2.048], [3.87, 9.846, 10.7], [3.921, 8.384, 2.396], [6.033, 0.364, 0.374], [3.43, 1.04, 4.685], [1.673, 8.052, 3.753], [8.034, 2.143, 4.485], [5.894, 4.863, 1.501], [0.149, 6.009, 6.011], [0.494, 4.904, 8.258], [1.787, 0.935, 2.493], [4.528, 8.089, 7.034], [2.681, 9.884, 8.681], [5.565, 2.9, 0.164], [6.282, 1.898, 2.484], [0.973, 8.763, 6.117], [6.259, 6.494, 3.089], [10.092, 5.948, 3.736], [1.195, 4.542, 4.129], [5.363, 10.567, 8.646], [7.172, 9.201, 10.748], [9.302, 1.316, 0.264], [6.578, 4.252, 3.72], [6.474, 3.584, 8.183], [3.64, 1.223, 9.374], [9.23, 5.082, 0.934], [1.539, 8.436, 10.789], [10.525, 3.007, 9.721], [10.244, 8.52, 4.243], [3.858, 1.386, 1.477], [2.576, 4.131, 1.913], [0.395, 7.575, 8.068], [10.554, 11.126, 1.798], [9.408, 9.202, 9.936], [8.072, 2.244, 9.261], [10.052, 0.506, 9.034], [3.913, 3.521, 8.867], [10.994, 6.961, 0.356], [8.294, 10.646, 1.472], [4.442, 10.585, 3.216], [7.974, 10.275, 8.088], [3.309, 6.012, 3.504], [10.456, 9.629, 7.519], [6.709, 1.355, 7.497], [5.634, 8.088, 4.675], [3.502, 7.425, 9.36], [0.012, 3.787, 1.579], [0.733, 10.492, 4.103], [1.835, 2.147, 0.487], [1.429, 4.456, 10.589], [10.626, 1.607, 3.83], [2.539, 6.264, 7.193], [10.036, 3.769, 5.12], [5.619, 4.994, 10.315], [6.007, 9.382, 1.959], [5.448, 2.196, 4.923], [4.983, 5.712, 7.927], [1.781, 2.568, 8.735], [8.453, 7.201, 10.717]], "Si": [[6.605, 2.635, 3.887], [9.458, 6.67, 0.726], [9.472, 10.188, 8.652], [5.043, 9.031, 5.848], [6.568, 10.883, 7.621], [1.443, 3.681, 0.862], [2.749, 7.365, 2.781], [5.263, 4.415, 8.838], [0.627, 8.962, 4.559], [3.928, 10.787, 9.323], [2.665, 4.52, 3.485], [5.414, 1.635, 1.154], [6.857, 10.189, 0.855], [9.312, 7.369, 3.634], [9.493, 1.774, 9.857], [9.477, 2.712, 4.021], [0.939, 6.189, 7.404], [3.881, 6.882, 7.87], [2.84, 8.789, 9.926], [0.774, 3.716, 9.287], [10.954, 5.058, 4.775], [0.332, 0.485, 3.035]]}}, "structure_relaxed_by_dft": {"cubic_cell_side_angstrom": 11.14, "positions_angstrom": {"B": [[8.336, 8.541, 10.461], [5.703, 4.261, 0.324], [3.843, 10.894, 4.42], [6.617, 7.352, 4.087], [3.112, 2.428, 9.022], [9.839, 4.117, 1.683], [9.392, 0.274, 1.165], [2.515, 1.472, 1.465], [7.085, 2.374, 8.349], [4.774, 9.43, 2.547], [1.116, 7.431, 0.489], [6.252, 5.175, 2.781], [0.235, 8.686, 7.261], [4.102, 2.206, 4.609]], "O": [[3.527, 3.401, 4.249], [6.18, 10.125, 6.26], [9.108, 3.432, 2.606], [1.946, 6.921, 1.45], [3.761, 9.909, 5.371], [7.933, 7.504, 4.435], [9.067, 7.551, 2.028], [3.87, 9.85, 10.711], [3.938, 8.371, 2.38], [6.042, 0.361, 0.369], [3.416, 1.033, 4.689], [1.701, 8.049, 3.765], [8.033, 2.137, 4.487], [5.872, 4.857, 1.52], [0.15, 6.018, 5.998], [0.514, 4.897, 8.237], [1.785, 0.986, 2.497], [4.552, 8.084, 7.038], [2.682, 9.882, 8.682], [5.57, 2.904, 0.163], [6.279, 1.895, 2.486], [0.972, 8.781, 6.118], [6.256, 6.49, 3.105], [10.088, 5.957, 3.72], [1.191, 4.557, 4.107], [5.361, 10.56, 8.653], [7.178, 9.199, 10.771], [9.318, 1.324, 0.276], [6.58, 4.245, 3.73], [6.453, 3.572, 8.206], [3.642, 1.22, 9.391], [9.226, 5.085, 0.937], [1.541, 8.434, 10.796], [10.521, 3.019, 9.723], [10.274, 8.523, 4.226], [3.864, 1.381, 1.466], [2.578, 4.128, 1.906], [0.396, 7.575, 8.063], [10.574, 11.125, 1.798], [9.415, 9.228, 9.957], [8.059, 2.251, 9.299], [10.042, 0.519, 9.041], [3.898, 3.53, 8.92], [11.003, 6.947, 0.357], [8.304, 10.655, 1.478], [4.409, 10.576, 3.217], [7.971, 10.26, 8.104], [3.324, 6.005, 3.501], [10.46, 9.637, 7.533], [6.72, 1.345, 7.522], [5.638, 8.111, 4.667], [3.492, 7.424, 9.358], [0.012, 3.784, 1.563], [0.77, 10.491, 4.082], [1.847, 2.153, 0.466], [1.43, 4.464, 10.584], [10.621, 1.591, 3.84], [2.542, 6.285, 7.173], [10.045, 3.777, 5.102], [5.613, 5.008, 10.33], [6.021, 9.404, 1.985], [5.439, 2.184, 4.919], [4.972, 5.702, 7.933], [1.774, 2.56, 8.747], [8.469, 7.199, 10.7]], "Si": [[6.602, 2.628, 3.893], [9.462, 6.67, 0.715], [9.475, 10.199, 8.663], [5.047, 9.035, 5.852], [6.57, 10.879, 7.634], [1.445, 3.685, 0.852], [2.765, 7.36, 2.781], [5.252, 4.415, 8.857], [0.65, 8.967, 4.555], [3.927, 10.791, 9.33], [2.668, 4.518, 3.478], [5.42, 1.635, 1.147], [6.866, 10.193, 0.866], [9.324, 7.389, 3.614], [9.49, 1.786, 9.872], [9.477, 2.705, 4.02], [0.942, 6.192, 7.391], [3.885, 6.884, 7.868], [2.841, 8.792, 9.933], [0.772, 3.719, 9.284], [10.956, 5.071, 4.758], [0.344, 0.491, 3.034]]}}, "run_times": ["melt and quench on the learned potential PET-MAD-S 1.6 (with VASP's single points, to correct its pressure), 6 runs (101 atoms): 6,829 to 8,253 s each on 4 vCPUs (AMD EPYC).", "r²SCAN+rVV10 relaxation in VASP, 6 runs (101 atoms): 195 to 372 s each on 16 vCPUs (AMD EPYC, Intel Xeon).", "r²SCAN response to a field in VASP, 4 runs (101 atoms): 624 to 1,955 s each on 16 vCPUs (AMD EPYC, Intel Xeon).", "r²SCAN response to a field in VASP (again, by damped steps, as the Born charges had missed their sum rule), 3 runs (101 atoms): 1,307 to 2,708 s each on 16 vCPUs (AMD EPYC).", "r²SCAN+rVV10 force constants in VASP, 4 runs (101 atoms): 436 to 773 s each on 16 vCPUs (AMD EPYC, Intel Xeon).", "r²SCAN+rVV10 elastic constants in VASP, 6 runs (101 atoms): 691 to 1,193 s each on 16 vCPUs (AMD EPYC).", "HSE06 levels in VASP, 4 runs (101 atoms): 136 to 221 s each on 16 vCPUs (AMD EPYC).", "r²SCAN optical spectrum in VASP, 4 runs (101 atoms): 351 to 750 s each on 16 vCPUs (AMD EPYC, Intel Xeon)."]}